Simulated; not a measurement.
{"formula": "YRu4Sn6", "space_group": "I-42m", "property": "plasma frequency and Fermi velocity", "method": {"name": "r²SCAN", "program": "The DFT code and BoltzTraP2 26.3.1", "known_error": "In our tests on 28 metals, its plasma frequencies missed the measured ones by 13% in the median and were mostly too high, most of all in the magnets Fe and FeSn, at 1.7 and 2.6 times the measured."}, "notes": ["BoltzTraP2 interpolated the bands from 102 irreducible k-points. The sums over the Fermi surface are at 300 K, without spin–orbit coupling. The plasma frequency is Drude's, unscreened. All electrons are taken to have one mean free path λ, which isn't calculated. Correlations that make electrons heavier are left out."], "values": {"plasma_frequency_eV": 1.46, "rms_fermi_velocity_1e5_m_per_s": 1.61, "resistivity_times_mean_free_path_1e-16_ohm_m2": 39.6, "lowest_plasma_frequency_eV": 1.43, "highest_plasma_frequency_eV": 1.53, "resistivity_times_mean_free_path_along_best_axis_1e-16_ohm_m2": 34.2, "resistivity_times_mean_free_path_along_worst_axis_1e-16_ohm_m2": 43.0}, "structure": {"cell": {"a": 6.866, "c": 9.802}, "sites": [["Y", "2a", 0, 0, 0], ["Ru", "8i", 0.1743, 0.1743, 0.4227], ["Sn", "4c", 0, 0.5, 0], ["Sn", "8i", 0.1743, 0.1743, 0.7063]], "relaxed_in": "r²SCAN", "starting_structure": "a calculated one from the Materials Project"}, "ground_state": {"method": "r²SCAN", "program": "dft", "energy_above_hull_meV_per_atom": 0, "magnetic_order": "none"}, "notes_on_the_results": {"notes": ["The plasma frequency is 1.43 eV in the ab plane and 1.53 along c, with a root mean square of 1.46.", "The resistivity times λ is 43.0 × 10⁻¹⁶ Ω m² in the ab plane and 34.2 along c, with a harmonic mean of 39.6."]}, "run_times": {"this_property": ["r²SCAN single point with band energies (11 atoms, 200 k-points, bands at 40 k-points): 37 s on 4 vCPUs (AMD EPYC).", "r²SCAN single point with band energies, 2 runs (11 atoms, 200 k-points): 15 s (bands at 102 k-points) and 39 s (bands at 320 k-points) on 16 vCPUs (AMD EPYC).", "BoltzTraP2, band interpolation and Boltzmann transport, 2 runs (11 atoms, 6 bands): 4 s (40 irreducible k-points) and 4 s (102 irreducible k-points) on 4 vCPUs (AMD EPYC).", "Together these used 17 vCPU-minutes."]}}